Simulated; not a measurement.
{"what": "Decomposition of W(CH3)6 in the gas", "formula": "WC6H18", "about": "The first step by which one uncharged molecule falls into two, in the gas, which competes with atomic layer deposition. Routes of several steps, chains of radicals, reactions between molecules and those on surfaces weren't searched, and any of them can be far faster. The molecule is a precursor, a co-reactant or a possible by-product of a cycle that deposits a conductor, and may never have been made. Formulas show which atoms are joined, and no multiple bonds.", "method": {"program": "The DFT code, in Gaussian basis sets, with all electrons and scalar relativity (X2C), but for the values that are marked as in plane waves.", "search": "The learned potential OrbMol-v2 searched each species' shapes, conformers and spins. It also ranked the breaking of every bond outside a ring, and the usual eliminations, in which an atom or group moves through a ring of up to six to another that then leaves. It sought the saddles of up to six with low products. DFT followed the loss of each ligand from a metal, and what the potential found likeliest of the rest. Retro-ene steps, those that break two bonds of a ring, and most within one alkyl group weren't searched.", "structures": "The lowest few forms of each low spin, and the saddles, were relaxed in PBE0-D3(BJ), which also gave the harmonic vibrations. That used x2c-TZVPPall on C and H, and the energies' basis on other atoms.", "energies": "Single points on those structures, each with a search for lower electronic states, in x2c-TZVPPall (quadruple zeta from K on) with added diffuse functions, and with no counterpoise correction. Open shells are unrestricted, and so is a singlet where that lowers it. Each species has the spin that is lowest in ωB97M-V, which is the main method, and a saddle has the molecule's. ωB97M(2) is a double hybrid, which can fail badly for a partly filled d shell.", "CCSD(T)": "On restricted Hartree–Fock orbitals, in x2c-TZVPPall, plus MP2's change on going to x2c-QZVPPall with added diffuse functions. Hf to Hg instead have cc-pwCVTZ-PP and cc-pwCVQZ-PP, with core potentials. The valence is correlated, with any shells just under it. It isn't extrapolated to a complete basis.", "plane_waves": "Four functionals that are used on metals' surfaces are shown for comparison, and enter no rate. They are PAW single points on the same structures and spins, with 10 Å or more between periodic images, and cutoffs centred on 510 or 570 eV. RPBE has no dispersion, and optB88-vdW is close kin to rev-vdW-DF2, so their agreement shows little.", "thermal_terms": "An ideal gas of rigid rotors with unscaled harmonic vibrations, in one conformer. The entropy of modes under about 100 cm⁻¹ is damped by Grimme's formula. All the methods share these terms, and the spin–orbit shift.", "charges_and_bond_orders": "Intrinsic charges come from the DFT code's own form of intrinsic atomic orbitals, and bond orders are Wiberg–Mayer indices in similar orbitals.", "rates": "A channel with a saddle has transition-state theory's rate, with no tunnelling. One without is a rough ceiling, as no path was calculated: the equilibrium constant, times the rate at which its products would rejoin at every collision of hard spheres 5 Å across. That ceiling and kT/h cap every channel. A barrier to rejoining, a change of spin or the need to line up can make the real rate lower by powers of ten. Each is then slowed to 100 Pa of N2 by Lindemann and Hinshelwood's formula, with strong collisions and harmonic states. They're forward rates alone, and an error of 10 kJ/mol changes one 8-fold at 300 °C. The shared entropies' error can be tenfold too, and isn't in the spread."}, "check_against_measurements": "On 30 measured transition metals' bond enthalpies (nearly all to F, Cl or methyl, and none of them to Zr or Hf), ωB97M-V is off by a mean of 18 kJ/mol (4.8%), and passes the marks that were set beforehand. A check on 9 measured activation energies (of β-hydride elimination from alkyls of B, Al and Ga, and of the decay of SiH4, Si2H6 and GeH4) missed its marks, as only 5 gave a saddle in PBE0. With ωB97M-V added for such saddles, 9 of the same cases give one, and ωB97M-V is off by a mean of 10 kJ/mol (6.3%), and most on Si2H6, whose saddle lies under its products. Its changes between like molecules are 83% off, and too few are clear for a verdict. Against 5 measured rates of silanes' and aluminium alkyls' eliminations at high pressure, the rates were off by a mean factor of 18.1 in ωB97M-V, 19.8 in PBE0-D3(BJ) and 86.0 in r²SCAN-D4. As free-energy barriers, in ωB97M-V, 8 differences between them of over 0.2 eV (0.68 on average) were 29% off, and 100% had the right sign. So ωB97M-V missed our pass mark (tenfold, with differences under 50% off and 85% right in sign). No transition metal's rate was checked, nor the slowing at low pressure.", "searched": {"starts_of_the_molecule": 20, "channels_ranked_by_the_learned_potential": 4, "saddles_sought": 2, "saddles_that_it_found": 2}, "doubts": ["Some of these results are doubtful; see the notes after them."], "channels": [{"reaction": "W(CH3)6 → W(CH3)5 + CH3", "how": "a ligand leaves the metal", "products_less_the_molecule": {"enthalpy_at_298_K_kJ_per_mol": {"ωB97M-V": 152.8, "PBE0-D3(BJ)": 146.9, "r²SCAN-D4": 140.3, "ωB97M(2)": 164.9, "CCSD(T)": 157.1}, "agreement": "They agree on its sign, and span 25 kJ/mol, or 16% of ωB97M-V's.", "the_same_in_plane_waves": {"rev-vdW-DF2": 163.9, "r²SCAN+rVV10": 141.8, "optB88-vdW": 160.3, "RPBE": 114.2}, "spin–orbit_shift_within_those_kJ_per_mol (self-consistent two-component PBE0's)": 0.7, "PBE0-D3(BJ)_entropy_at_298_K_and_1_bar_J_per_mol_K": 194}, "ceiling_on_the_forward_rate_at_300_°C": {"log10_per_s_in_100_Pa_of_N2": {"ωB97M-V": 5.5, "PBE0-D3(BJ)": 5.7, "r²SCAN-D4": 5.9, "ωB97M(2)": 4.8, "CCSD(T)": 5.3}, "in_ωB97M-V": {"at_high_pressure": {"log10_per_s": 6.0, "Arrhenius_energy_kJ_per_mol": 148, "log10_of_the_prefactor_per_s": 19.5}, "log10_of_the_share_of_10_Pa_of_this_reactant_that_this_step_alone_would_split_at_equilibrium": -0.2}}}, {"reaction": "W(CH3)6 → W(CH2)(CH3)4 + CH4", "how": "H moves from C to C through a ring of 4 atoms, and the bond between that C and W breaks", "products_less_the_molecule": {"enthalpy_at_298_K_kJ_per_mol": {"ωB97M-V": 3.4, "PBE0-D3(BJ)": -0.5, "r²SCAN-D4": -4.5, "ωB97M(2)": -14.2, "CCSD(T)": -18.5}, "agreement": "They disagree on its sign, and span 22 kJ/mol.", "the_same_in_plane_waves": {"rev-vdW-DF2": -11.9, "r²SCAN+rVV10": -1.5, "optB88-vdW": -9.4, "RPBE": -48.4}, "spin–orbit_shift_within_those_kJ_per_mol (self-consistent two-component PBE0's)": 0.9, "PBE0-D3(BJ)_entropy_at_298_K_and_1_bar_J_per_mol_K": 167}, "saddle": {"notes": "It's the lowest of 16 tries with the learned potential, refined in PBE0-D3(BJ). Only the potential's own saddle, which lies close by, was followed downhill to both sides.", "over_the_molecule": {"enthalpy_at_298_K_kJ_per_mol": {"ωB97M-V": 142.5, "PBE0-D3(BJ)": 135.2, "r²SCAN-D4": 132.4, "ωB97M(2)": 132.2, "CCSD(T)": 130.3}, "agreement": "They agree on its sign, and span 12 kJ/mol, or 9% of ωB97M-V's.", "the_same_in_plane_waves": {"rev-vdW-DF2": 124.0, "r²SCAN+rVV10": 132.2, "optB88-vdW": 130.6, "RPBE": 124.7}, "spin–orbit_shift_within_those_kJ_per_mol (self-consistent two-component PBE0's)": 0.9, "PBE0-D3(BJ)_entropy_at_298_K_and_1_bar_J_per_mol_K": 5}, "in_PBE0-D3(BJ)": {"imaginary_wavenumber_cm⁻¹": 1254, "breaking": [{"bond": "C–H", "length_Å": 1.387, "PBE0_order": 0.4}, {"bond": "W–C", "length_Å": 2.43, "PBE0_order": 0.48}], "forming": [{"bond": "C–H", "length_Å": 1.48, "PBE0_order": 0.34}], "atoms_Å": "W 0.000 0.000 0.000; C -0.871 -2.222 0.459; H -0.308 -3.162 0.510; H -1.379 -2.099 1.408; H -1.595 -2.322 -0.352; C 1.140 -1.154 -1.061; H 2.130 -0.711 -0.897; H 1.120 -1.982 -1.762; H 0.453 -1.780 -0.032; C -2.086 0.240 0.350; H -2.660 -0.011 -0.546; H -2.239 1.303 0.559; H -2.472 -0.348 1.182; C 0.376 -0.181 2.146; H 0.438 0.786 2.644; H 1.330 -0.691 2.312; H -0.404 -0.770 2.630; C -0.451 1.512 -1.462; H -0.942 2.397 -1.056; H 0.415 1.828 -2.043; H -1.153 1.022 -2.152; C 1.373 1.585 0.537; H 1.856 1.987 -0.356; H 2.131 1.287 1.260; H 0.789 2.395 0.985"}}, "forward_rate_at_300_°C": {"log10_per_s_in_100_Pa_of_N2": {"ωB97M-V": 0.3, "PBE0-D3(BJ)": 1.0, "r²SCAN-D4": 1.2, "ωB97M(2)": 1.2, "CCSD(T)": 1.4}, "in_ωB97M-V": {"at_high_pressure": {"log10_per_s": 0.3, "Arrhenius_energy_kJ_per_mol": 145, "log10_of_the_prefactor_per_s": 13.5}, "log10_of_the_share_of_10_Pa_of_this_reactant_that_this_step_alone_would_split_at_equilibrium": 0.0}}}], "these_channels_together": {"conditions": "10 Pa of the vapour in 100 Pa of N2. In ωB97M-V at 300 °C the fastest is W(CH3)6 → W(CH3)5 + CH3, which has only a ceiling. It's for single molecules, with no oligomer counted.", "fastest_of_them_at_300_°C": "the same in every method", "log10_of_the_ceiling_on_the_forward_rate_per_s": {"100 °C": {"ωB97M-V": -1.3, "PBE0-D3(BJ)": -0.5, "r²SCAN-D4": 0.5, "ωB97M(2)": -3.0, "CCSD(T)": -1.9}, "200 °C": {"ωB97M-V": 3.1, "PBE0-D3(BJ)": 3.7, "r²SCAN-D4": 4.3, "ωB97M(2)": 1.8, "CCSD(T)": 2.6}, "300 °C": {"ωB97M-V": 5.5, "PBE0-D3(BJ)": 5.7, "r²SCAN-D4": 5.9, "ωB97M(2)": 4.8, "CCSD(T)": 5.3}, "400 °C": {"ωB97M-V": 6.3, "PBE0-D3(BJ)": 6.4, "r²SCAN-D4": 6.5, "ωB97M(2)": 6.1, "CCSD(T)": 6.3}}, "spread_across_methods_in_powers_of_ten": {"100 °C": 3.4, "200 °C": 2.5, "300 °C": 1.2, "400 °C": 0.4}, "°C_at_which_the_ceiling_on_the_forward_rate_reaches_0.01_per_s": {"ωB97M-V": 90, "PBE0-D3(BJ)": 75, "r²SCAN-D4": 60, "ωB97M(2)": 115, "CCSD(T)": 100}, "°C_at_which_W(CH3)6 → W(CH3)5 + CH3_alone_would_split_1%_of_10_Pa_of_its_reactant_at_equilibrium": {"ωB97M-V": 170, "PBE0-D3(BJ)": 155, "r²SCAN-D4": 135, "ωB97M(2)": 205, "CCSD(T)": 185}}, "species": [{"species": "W(CH3)6", "spin_in_ωB97M-V": "singlet", "in_PBE0-D3(BJ)": {"ligands": [{"ligand": "CH3", "count": 3, "distances_Å": {"W–C": [2.168]}, "summed_bond_order": 0.85, "intrinsic_charge_e": -0.24}, {"ligand": "CH3", "count": 3, "distances_Å": {"W–C": [2.118]}, "summed_bond_order": 0.88, "intrinsic_charge_e": -0.27}], "centre's_charge_e": {"intrinsic": 1.52, "Bader": 2.17}, "dipole_moment_D": 1.41, "highest_filled_level_eV": -6.98, "orbital_gap_eV": 4.88, "zero_point_energy_kJ_per_mol": 569.3, "entropy_at_298_K_J_per_mol_K": 456, "atoms_Å": "W 0.000 0.000 0.000; C -0.616 -2.011 0.527; H 0.290 -2.498 0.907; H -1.395 -2.100 1.279; H -0.927 -2.550 -0.373; C 1.046 -1.214 -1.386; H 1.729 -0.528 -1.904; H 0.359 -1.626 -2.130; H 1.630 -2.031 -0.964; C -2.132 0.196 0.341; H -2.606 -0.212 -0.560; H -2.400 1.255 0.403; H -2.537 -0.321 1.207; C -0.163 0.069 2.160; H -0.326 1.126 2.401; H 0.788 -0.228 2.612; H -0.964 -0.513 2.608; C -0.602 1.421 -1.451; H -0.843 2.378 -0.979; H 0.284 1.572 -2.082; H -1.436 1.131 -2.090; C 1.719 1.089 0.589; H 2.156 1.454 -0.350; H 2.451 0.430 1.064; H 1.546 1.943 1.244"}}, {"species": "W(CH3)5", "spin_in_ωB97M-V": "doublet", "spins_relaxed_in_DFT": ["doublet"], "in_PBE0-D3(BJ)": {"ligands": [{"ligand": "CH3", "count": 1, "distances_Å": {"W–C": [2.078]}, "summed_bond_order": 0.95, "intrinsic_charge_e": -0.29}, {"ligand": "CH3", "count": 4, "distances_Å": {"W–C": [2.124]}, "summed_bond_order": 0.91, "intrinsic_charge_e": -0.27}], "centre's_charge_e": {"intrinsic": 1.35, "Bader": 1.95}, "atoms_Å": "W 0.000 0.000 0.000; C -1.772 1.011 -0.396; H -1.623 2.089 -0.264; H -2.573 0.685 0.276; H -2.091 0.829 -1.429; C 1.273 -0.159 -1.692; H 0.906 -0.891 -2.419; H 1.330 0.827 -2.170; H 2.296 -0.437 -1.423; C 0.197 -0.617 2.020; H -0.799 -0.996 2.292; H 0.891 -1.452 2.152; H 0.478 0.179 2.714; C -0.134 -2.094 -0.293; H -0.653 -2.618 0.515; H 0.837 -2.573 -0.442; H -0.696 -2.231 -1.228; C 1.589 1.269 0.621; H 1.174 1.951 1.375; H 2.399 0.720 1.107; H 2.017 1.855 -0.198"}}, {"species": "CH3", "spin_in_ωB97M-V": "doublet", "in_PBE0-D3(BJ)": {"bond_lengths_Å": {"C–H": [1.08]}, "atoms_Å": "C 0.000 0.000 0.000; H 0.208 0.568 0.894; H -0.318 -1.029 0.076; H 0.110 0.460 -0.970"}}, {"species": "W(CH2)(CH3)4", "spin_in_ωB97M-V": "singlet", "spins_relaxed_in_DFT": ["singlet", "triplet"], "in_PBE0-D3(BJ)": {"ligands": [{"ligand": "CH2", "count": 1, "distances_Å": {"W–C": [1.857]}, "summed_bond_order": 1.86, "intrinsic_charge_e": -0.26}, {"ligand": "CH3", "count": 2, "distances_Å": {"W–C": [2.155]}, "summed_bond_order": 0.91, "intrinsic_charge_e": -0.2}, {"ligand": "CH3", "count": 1, "distances_Å": {"W–C": [2.112]}, "summed_bond_order": 0.92, "intrinsic_charge_e": -0.27}, {"ligand": "CH3", "count": 1, "distances_Å": {"W–C": [2.095]}, "summed_bond_order": 0.94, "intrinsic_charge_e": -0.28}], "centre's_charge_e": {"intrinsic": 1.31, "Bader": 2.03}, "atoms_Å": "W 0.000 0.000 0.000; C 1.730 0.666 0.097; H 2.539 1.221 0.559; H 1.948 0.249 -0.920; C 0.253 0.239 2.127; H -0.603 0.664 2.651; H 0.306 -0.826 2.406; H 1.169 0.718 2.466; C -0.760 1.438 -1.347; H -0.894 2.382 -0.808; H -0.104 1.638 -2.196; H -1.742 1.119 -1.713; C 0.196 -1.952 -0.737; H 0.996 -2.113 -1.460; H 0.358 -2.632 0.108; H -0.762 -2.219 -1.201; C -1.989 -0.061 0.804; H -2.117 -0.732 1.656; H -2.364 0.923 1.094; H -2.614 -0.426 -0.025"}}, {"species": "CH4", "spin_in_ωB97M-V": "singlet", "in_PBE0-D3(BJ)": {"bond_lengths_Å": {"C–H": [1.09]}, "atoms_Å": "C 0.000 0.000 0.000; H 0.445 -0.873 -0.475; H -1.022 0.125 -0.354; H -0.004 -0.137 1.080; H 0.582 0.885 -0.251"}}], "relaxed_again_in_plane_waves": {"method": "From the same search, relaxed in rev-vdW-DF2 with the spin held, and with vibrations by finite differences. Its entropy is harmonic, at 1 bar, with softer modes raised to 50 cm⁻¹.", "species": [{"species": "W(CH3)6", "in_rev-vdW-DF2": {"spin": "singlet", "entropy_at_298_K_J_per_mol_K": 456, "wavenumbers_cm⁻¹_(imaginary_as_negative)": "83 116 117 159 201 202 218 218 224 232 286 286 360 361 396 435 435 486 487 487 538 569 603 604 639 639 675 727 732 732 809 810 813 1162 1162 1174 1179 1179 1220 1360 1370 1370 1378 1378 1385 1394 1394 1398 1422 1431 1432 2897 2897 2904 2904 2905 2912 2977 2977 2979 2988 2988 2990 3035 3036 3036 3039 3040 3052"}}]}, "notes_on_the_results": {"doubts": ["In PBE0-D3(BJ), W(CH2)(CH3)4 has a rearranged form, with 1 C–C bond formed, that is about 57 kJ/mol lower. The values are for the intact form."]}, "run_times": ["search over shapes, conformers and spins, with the learned potential OrbMol-v2 (25 atoms): 55 s on 16 vCPUs (Intel Xeon).", "rev-vdW-DF2 relaxations and vibrations in plane waves, in the DFT code (25 atoms): 1,419 s on 8 vCPUs (AMD EPYC).", "single points in four functionals in plane waves, in the DFT code, 7 runs (4 to 25 atoms): 61 to 211 s each on 8 vCPUs (AMD EPYC).", "PBE0-D3(BJ) relaxations and vibrations, in the DFT code, 3 runs (20 to 25 atoms): 307 to 847 s each on 8 vCPUs (AMD EPYC).", "single points in four functionals, with PBE0's charges and bond orders, in the DFT code, 4 runs (20 to 25 atoms): 162 to 326 s each on 8 vCPUs (AMD EPYC).", "survey of the ways to fall apart, with the learned potential OrbMol-v2 (25 atoms): 111 s on 16 vCPUs (AMD EPYC).", "PBE0 single points without and with spin–orbit coupling, in the DFT code, 4 runs (20 to 25 atoms): 18 to 125 s each on 8 vCPUs (AMD EPYC).", "CCSD(T) in a triple-zeta basis, and MP2 in a quadruple-zeta one, in the DFT code, 4 runs (20 to 25 atoms): 348 to 2,031 s each on 32 vCPUs (AMD EPYC).", "search over shapes, conformers and spins, with the learned potential OrbMol-v2, 4 runs (4 to 21 atoms): 14 to 267 s each on 4 vCPUs (AMD EPYC, Intel Xeon).", "PBE0-D3(BJ) relaxations and vibrations, in the DFT code, 2 runs (4 to 5 atoms): 8 to 11 s each on 4 vCPUs (AMD EPYC).", "single points in four functionals, with PBE0's charges and bond orders, in the DFT code, 2 runs (4 to 5 atoms): 8 to 11 s each on 4 vCPUs (AMD EPYC).", "PBE0 single points without and with spin–orbit coupling, in the DFT code, 2 runs (4 to 5 atoms): 3 to 5 s each on 4 vCPUs (AMD EPYC).", "CCSD(T) in a triple-zeta basis, and MP2 in a quadruple-zeta one, in the DFT code, 2 runs (4 to 5 atoms): 4 to 5 s each on 4 vCPUs (AMD EPYC).", "search for a saddle point, with the learned potential OrbMol-v2, 2 runs (25 atoms): 323 to 434 s each on 16 vCPUs (AMD EPYC).", "PBE0-D3(BJ) saddle search and vibrations, in the DFT code (25 atoms): 373 s on 8 vCPUs (AMD EPYC)."]}